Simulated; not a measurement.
{"formula": "Pu2TiF8", "space_group": "C2/m", "property": "refractive index and optical absorption", "method": {"name": "r²SCAN+U by independent particles, moved to HSE06's gap, without excitons, local fields, phonons or spin–orbit coupling", "program": "dft"}, "notes": ["HSE06 can hold up moments and open a false gap in a compound that is really a metal, as many with one d electron or a mixed valence are.", "The remaining notes are on the crystal's structure and ground state.", "A partly filled 5f shell has several states in r²SCAN, and a calculation can end in one that is up to 0.1 eV per atom above the lowest, with another gap and another ranking of the magnetic orders.", "r²SCAN puts the filled 5f levels of plutonium too high and the empty ones too low, so the real gap may be much wider than r²SCAN's, as it was by 1.5 to 2 eV in our tests of three dioxides.", "r²SCAN+U can choose the wrong magnetic order, or give one to a crystal that really has none."], "caution": "Some of these results are doubtful; see the notes after them.", "values": {"refractive_index_at_589_nm": null, "onset_of_direct_absorption_at_1_per_μm_eV": null}, "structure": {"cell": {"a": 10.099, "b": 7.428, "c": 4.715, "beta": 108.85}, "sites": [["Pu", "4i", 0.3289, 0, 0.6337], ["Ti", "2a", 0, 0, 0], ["F", "4i", 0.1309, 0, 0.7712], ["F", "4i", 0.4174, 0, 0.1937], ["F", "8j", 0.143, 0.1865, 0.2723]], "relaxed_in": "r²SCAN+U (U = 1.4 eV on Ti)", "starting_structure": "a calculated one from the Alexandria database"}, "ground_state": {"method": "r²SCAN+U", "program": "dft", "energy_above_hull_meV_per_atom": 95, "magnetic_order": "antiferromagnetic"}, "notes_on_the_results": {"notes": ["The unshifted direct gap is under 0.15 eV. The dipoles grow as one over that gap, and a shift doesn't shrink them, so the absorption near the edge can be far too high. So none of the figures in these notes is given as a value.", "Optical spectrum by independent particles, in the DFT code with r²SCAN+U, without excitons, local fields, phonons or spin–orbit coupling. Every transition is moved up by 0.32 eV, which makes the least direct gap 0.46 eV, as in HSE06. That is also its band gap.", "The transition across r²SCAN+U's least direct gap is weak: its Kane energy 2|p|²/m is 0.03 eV, as a mean over polarisations. No transition at that point up to 3.0 eV higher has a mean Kane energy of 1 eV. But absorption is strong just above that gap, from transitions at other k-points, so this one doesn't describe the edge, which is given no Kane energy.", "Averaged over polarisations, absorption reaches 1 per μm (10⁴ cm⁻¹) at 0.46 eV, which is at the band gap of 0.46 eV, and 10 per μm at 0.46 eV. At 589 nm (2.10 eV) it is 0.56 per μm.", "Some polarisation reaches 1 per μm at 0.46 eV, and at 0.64 eV all of them do, a spread of 0.18 eV. The first polarisation lies at 16° from a and the last along b, 90° apart.", "Up to 7 eV, the mean ε₂, smoothed by 0.1 eV, has peaks of 0.36 at 1.9 eV, 0.35 at 2.6 eV, 1.2 at 4.9 eV and 0.69 at 6.1 eV.", "With the ions held, the mean permittivity is 14.22 in the static limit, for a long-wave index of 3.77 and a birefringence of 4.236. At 589 nm the mean refractive index is 1.42 (0.95 at 22° from a, 1.59 along b and 1.62 at 41° from c), with a birefringence of 0.661. That photon's energy lies above the direct gap, so the index there is the real part of a complex one, and can change fast with the wavelength. The mean index rises by 0.3345 from 656 to 486 nm, for an Abbe number of 1.3, which doesn't count, since the crystal absorbs at or near those wavelengths.", "Sunlight (AM1.5G) offers 66.8 mA/cm² above the band gap of 0.46 eV, of which a film 500 nm thick on a mirror, with no reflection at its front, absorbs 40.6. With only the radiative loss of a perfect absorber with that gap, the film's efficiency would be 7.3%.", "The shift exceeds the gap that it corrects, so the strength of the absorption near the edge is uncertain. In a magnet one shift for all transitions is crude, and those within an ion's own shell, which colour many such crystals, are missing. With Pu, spin–orbit coupling could lower the edge by anything from almost nothing to about 1.2 eV, and no value from this spectrum is corrected for that. If p, d or f levels of Pu form a band edge, spin–orbit coupling mixes them, which can brighten a weak or forbidden transition, though not one that parity forbids, and can shrink the spread between polarisations. r²SCAN+U misplaces the f levels of Pu, so the transitions from or to them are unreliable.", "The remaining notes are on the crystal's structure and ground state.", "The ground state's moments on plutonium are the spins alone, without the orbital moments that spin–orbit coupling brings. The real moments on plutonium, and their order, may be quite different, or they may vanish."], "on_the_method": {"known_error": "Our tests don't cover a spectrum that fails its checks."}}, "run_times": {"this_property": ["HSE06 single point with band energies, 3 runs (22 atoms, 30 k-points, spin-polarised): from 17 min (bands at 7 k-points) to 60 min (bands at 16 k-points) on 16 vCPUs, summing to 1.9 h.", "PBEsol+U single point, 2 runs (22 atoms, 9 k-points, spin-polarised): 5 to 47 s each on 4 vCPUs.", "PBEsol+U search for the lowest filling of the orbitals (22 atoms, 9 k-points, spin-polarised, light settings): 83 s on 4 vCPUs (AMD EPYC).", "r²SCAN+U single point with independent-particle optics, 2 runs (22 atoms, 300 k-points, spin-polarised): 4.6 min (1 k-point for the optics, 84 empty bands) and 2.3 h (128 empty bands, k·p interpolation between the k-points) on 16 vCPUs (Intel Xeon).", "Together these used 68 vCPU-hours."]}}